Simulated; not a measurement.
{"formula": "Ca3NiMnO6", "space_group": "R-3c", "property": "surface energy and band edges", "of": {"face": "(0 2 -2 1)", "terminations": ["O, with CaNiO (out of CaNiO2) at 0.58 Å and O at 0.88 Å beneath it as cut", "O (out of CaNiO2), with O at 0.31 Å and Ca at 0.83 Å beneath it as cut"]}, "method": {"name": "r²SCAN+U (U = 2.4 eV on Ni and 1.7 eV on Mn) on a slab, with HSE06 for the band edges that are marked so", "program": "dft", "known_error": "Magnets with a gap are untested, and on ten faces of other crystals ionisation energies were on average 0.8 eV too low in r²SCAN and 0.4 eV off in HSE06, and up to 1.7 and 1.1 too low. No slab in those tests had a U."}, "notes": ["The slab was started in the crystal's magnetic order, and no other was tried at the face.", "The band edges are the crystal's own, and leave out the face's states in the gap, which either side may hold.", "The moments are sizes, for each element's outermost atoms, however deep those lie. Each is within a sphere whose radius is about 0.4 of its atom's shortest bond, so a change in that bond at the face changes the value by that alone.", "The cut isn't flat, but goes round some atoms.", "The cut breaks 29.3 Ca–O (2.35 to 2.66 Å), 2.9 Ni–O (2.13 Å) and 1.5 Mn–O (1.90 Å) bonds per nm², for the two new faces together.", "The slab's two sides differ, so its energy and stress are their means, and any pair of numbers is in the order of the terminations.", "The slab is bare and stoichiometric. A learned potential (PET-OMat) chose its cut and starting positions, from which r²SCAN+U relaxed it, with its middle held. A reconstruction may have been missed.", "The remaining notes are on the crystal's structure and ground state.", "In our tests on oxides, the gap in r²SCAN with a U missed measured ones by 0.5 eV on average, and was about as often too wide as too narrow.", "r²SCAN+U can choose the wrong magnetic order, or give one to a crystal that really has none."], "caution": "Some of these results are doubtful; see the notes after them.", "values": {"mean_surface_energy_J_per_m2": 1.54, "ionisation_energy_eV": [5.61, 5.47], "electron_affinity_eV": [2.66, 2.52], "ionisation_energy_hse06_eV": [6.24, 6.13], "electron_affinity_hse06_eV": [2.16, 2.05], "filled_surface_states_above_valence_top_eV": 0.78, "empty_surface_states_below_conduction_bottom_eV": 0.46, "mean_tensile_surface_stress_averaged_over_directions_N_per_m": 0.5, "outer_atoms_move_out_from_slab_middle_A": [{"O": -0.09}, {"O": -0.16}], "moment_within_spheres_of_topmost_atoms_μB": [{"Ni": 1.55, "Mn": 2.52}, {"Ni": 1.6, "Mn": 2.44}], "their_moment_within_spheres_in_the_crystal_μB": [{"Ni": 1.66, "Mn": 2.58}, {"Ni": 1.66, "Mn": 2.58}]}, "structure": {"cell": {"a": 9.104, "c": 10.544}, "sites": [["Ca", "18e", 0.362, 0, 0.25], ["Ni", "6a", 0, 0, 0.25], ["Mn", "6b", 0, 0, 0], ["O", "36f", 0.0302, 0.1799, 0.3916]], "relaxed_in": "r²SCAN+U (U = 2.4 eV on Ni and 1.7 eV on Mn)", "starting_structure": "a calculated one from the Materials Project", "slab": {"atoms": 110, "thickness_A": 18.5, "surface_cell": {"a": 8.78, "b": 8.78, "gamma": 117.5}}}, "ground_state": {"method": "r²SCAN+U", "program": "dft", "energy_above_hull_meV_per_atom": 2, "magnetic_order": "ferrimagnetic", "kind_of_order_is_decided_in_this_method": false}, "notes_on_the_results": {"notes": ["In HSE06 the crystal and the slab may have their open shells in different states, so its band edges are less sure.", "In the slab's middle, the orbitals that have a U started from the crystal's own filling. Near its faces they went on from a thinner slab's, which had started from that too. The free atoms were slightly shaken. Some or all of the outer Ni ions ended in another filling than the crystal's. The outer ions' other fillings weren't searched, and one may lie lower.", "Another cut of this face, which the learned potential puts about as low or lower, wasn't calculated to the end or failed a check.", "The remaining notes are on the crystal's structure and ground state.", "The magnetic order is undecided, since the lowest states are too close to rank with confidence.", "The gap depends on the order: in r²SCAN+U and on the same k-points, another state, with opposed spins and no net moment, has a gap that is 0.09 eV wider."]}, "run_times": {"this_property": ["The learned potential PET-OMat, first guess at the structure, which DFT may not use (22 atoms): 9 s on 4 vCPUs (AMD EPYC).", "The learned potential PET-OMat, screening and relaxations of candidate slabs, 4 runs: from 65 s (at most 96 atoms, 1 face) to 3.2 min (at most 96 atoms, 9 faces) on 16 vCPUs (Intel Xeon), summing to 7.8 min.", "r²SCAN+U relaxation in a fixed cell, 9 runs (spin-polarised): from 45 s (22 atoms, 72 k-points, 5 steps) to 6.0 min (110 atoms, 4 k-points, cell with vacuum, 7 steps) on 16 vCPUs (AMD EPYC), summing to 22 min.", "r²SCAN+U single point, 3 runs (22 atoms, spin-polarised): from 22 s (4×4×4 k-mesh) to 39 s (72 k-points) on 4 vCPUs (AMD EPYC), summing to 95 s.", "r²SCAN+U single point, 13 runs (spin-polarised): from 34 s (44 atoms, 4 k-points, cell with vacuum) to 10 min (110 atoms, 9 k-points, cell with vacuum) on 16 vCPUs (AMD EPYC), summing to 36 min.", "r²SCAN+U single point (110 atoms, 49 k-points, spin-polarised, cell with vacuum): 23 min on 32 vCPUs (AMD EPYC).", "r²SCAN+U single point with band energies, 3 runs (bands at 20 k-points, spin-polarised, cell with vacuum): from 4.0 min (66 atoms, 16 k-points) to 11 min (110 atoms, 9 k-points) on 16 vCPUs (AMD EPYC), summing to 24 min.", "r²SCAN+U single point with band energies (22 atoms, 32 k-points, bands at 1 k-point, spin-polarised): 18 s on 4 vCPUs (AMD EPYC).", "HSE06 single point with band energies (22 atoms, 32 k-points, bands at 1 k-point, spin-polarised): 59 s on 16 vCPUs (AMD EPYC).", "HSE06 single point, 2 runs (4 k-points, spin-polarised, cell with vacuum): 35 min (44 atoms) and 1.9 h (66 atoms) on 16 vCPUs (AMD EPYC).", "HSE06 single point (66 atoms, 4 k-points, spin-polarised, cell with vacuum): 2.4 h on 32 vCPUs (AMD EPYC).", "Together these used 153 vCPU-hours.", "These runs were for 4 cuts of its faces together."]}}